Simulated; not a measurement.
{"formula": "LiTl2MnF6", "space_group": "I4/mmm", "property": "Bader charges", "method": {"name": "r²SCAN+U (U = 1.7 eV on Mn), with Bader's analysis of the density", "program": "our DFT code", "known_error": "In our tests on over 100 crystals, our DFT code's and VASP's mean charges of an element differed by 0.01 e in the median, and by about 0.3 e at most, in perchlorates, where our DFT code's match a calculation with all the electrons."}, "notes": ["Sites are numbered by element in the order of the structure's list, and are given only where an element's atoms differ by 0.05 e or more.", "A Bader charge is not an oxidation state: in a salt it's usually smaller, and in an alloy it also counts how the atoms share the space.", "Our own script averages the atoms' charges, and gives any maximum of the density on a bond between two like atoms of a non-metal or metalloid to those atoms.", "The values leave out spin–orbit coupling.", "The remaining notes are on the crystal's structure and ground state.", "In our tests on five chlorides and bromides, the gap in r²SCAN with a U was up to 1.5 eV too narrow. We have tested no fluoride, whose gap may be several eV too narrow.", "r²SCAN+U can choose the wrong magnetic order, or give one to a crystal that really has none."], "caution": "The crystal's structure or ground state is in some doubt; see the notes after the results.", "values": {"mean_charges_e": {"Li": 0.93, "Tl": 0.89, "Mn": 2.03, "F": -0.79}, "charges_of_unlike_sites_e": {"F1": -0.84, "F2": -0.76}, "mean_basin_volumes_Å3": {"Li": 3.4, "Tl": 24.6, "Mn": 7.5, "F": 13.5}}, "structure": {"cell": {"a": 5.847, "c": 8.262}, "sites": [["Li", "2a", 0, 0, 0], ["Tl", "4d", 0, 0.5, 0.25], ["Mn", "2b", 0, 0, 0.5], ["F", "4e", 0, 0, 0.2396], ["F", "8h", 0.2734, 0.2734, 0]], "relaxed_in": "r²SCAN+U (U = 1.7 eV on Mn)", "starting_structure": "a calculated one from the Open Quantum Materials Database"}, "ground_state": {"method": "r²SCAN+U", "program": "our DFT code", "energy_above_hull_meV_per_atom": 10, "magnetic_order": "ferromagnetic", "kind_of_order_is_decided_in_this_method": false}, "notes_on_the_results": {"notes": ["The remaining notes are on the crystal's structure and ground state.", "The magnetic order is undecided, since the lowest states are too close to rank with confidence.", "The gap depends on the order: in r²SCAN+U and on the same k-points, another state, with opposed spins and no net moment, has a gap that is 0.20 eV wider."]}, "run_times": {"this_property": ["Our DFT code, r²SCAN+U single point with Bader charges (10 atoms, 384 k-points, spin-polarised): 64 s on 4 vCPUs (Intel Xeon)."]}}